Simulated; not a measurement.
{"formula": "HfCoSb", "space_group": "F-43m", "property": "the elastic constants, and the bulk, shear and Young's moduli", "method": {"name": "small strains, starting from the crystal as relaxed in revPBE", "program": "our DFT code", "run_in": "revPBE", "as_run": ["Our DFT code strained the relaxed crystal, in revPBE."], "in_general": "The cell is strained slightly along each independent direction, its atoms are relaxed, and the elastic constants are read from the stresses, in the ground state's own method and magnetic order. The moduli are Hill's means for a dense polycrystal at 0 K. They say how a perfect crystal gives at first, and nothing of when it yields or breaks. Our DFT code, VASP or ABINIT gives the forces and stresses, and our own scripts fit the constants to them. Outside our DFT code they also relax the atoms, and they correct VASP's stress for its cutoff."}, "notes": ["Our DFT code strained the relaxed crystal, in revPBE."], "values": {"bulk_modulus_in_GPa": 134, "shear_modulus_in_GPa": 80, "Young's_modulus_in_GPa": 199}, "structure": {"cell": {"a": 6.103}, "sites": [["Hf", "4a", 0, 0, 0], ["Co", "4c", 0.25, 0.25, 0.25], ["Sb", "4b", 0.5, 0.5, 0.5]], "relaxed_in": "revPBE", "starting_structure": "a calculated one from the Open Quantum Materials Database"}, "notes_on_the_results": {"notes": ["Elastic constants in GPa (atoms relaxed under strains of about 1%): C₁₁ = 261, C₁₂ = 71.3, C₄₄ = 70.9.", "A polycrystal, by Hill's mean: bulk modulus 134 GPa, shear modulus 79.6 GPa, Young's modulus 199 GPa, Poisson's ratio 0.25."]}, "run_times": {"this_calculation": ["Our DFT code, revPBE relaxation in a fixed cell for the elastic constants, 2 runs (3 atoms, 7×7×7 k-mesh): 6 s (3 steps) and 7 s (4 steps) on 4 vCPUs (AMD EPYC)."]}}